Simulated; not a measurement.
{"formula": "ScV2O4", "space_group": "I4_1/amd", "property": "magnetic moments under pressure", "method": {"name": "r²SCAN+U (U = 1 eV on V), from cells of slightly less and more volume with the shape and atoms relaxed, at 0 K", "program": "dft", "known_error": "In our tests of r²SCAN on three strongly magnetic metals, the net moment's fall with pressure was within 12% of the measured one in two of them, but three times too small in YFe₂, and in 29 crystals whose d ln m/d ln V was 1 or more, another meta-GGA found no magnetic order in half, and typically differed by a factor of two in the rest."}, "notes": ["The remaining notes are on the crystal's structure and ground state.", "r²SCAN+U can choose the wrong magnetic order, or give one to a crystal that really has none."], "caution": "The crystal's structure or ground state is in some doubt; see the notes after the results.", "structure": {"origin_choice": 2, "cell": {"a": 5.995, "c": 8.836}, "sites": [["Sc", "4a", 0, 0.75, 0.125], ["V", "8d", 0, 0, 0.5], ["O", "16h", 0, 0.0131, 0.2615]], "relaxed_in": "r²SCAN+U (U = 1 eV on V)", "starting_structure": "a calculated one from the Open Quantum Materials Database"}, "values": {"log_moment_slope_with_log_volume": 0.24, "hydrostatic_bulk_modulus_GPa": 185}, "ground_state": {"method": "r²SCAN+U", "program": "dft", "energy_above_hull_meV_per_atom": 27, "magnetic_order": "antiferromagnetic"}, "notes_on_the_results": {"notes": ["With 2% less and more volume (steps of 0.02 in ln V), and the shape and atoms relaxed, in the same magnetic order, the pressure changes by +3.86 and −3.56 GPa, which is a bulk modulus of 185 GPa. Each 1% of volume changes a by 0.38% and c by 0.23%.", "The integral of the spin density's size, which is 0.70 μB per atom, changes by −0.49% when squeezed and by +0.48% when stretched, so d ln m/d ln V is 0.24.", "The remaining notes are on the crystal's structure and ground state.", "The crystal comes out as a metal with its U, which suits insulators: a U favours moments, and an order of charges or orbitals that would open a gap can be missed."]}, "run_times": {"this_property": ["r²SCAN+U relaxation in a fixed cell, 5 runs (14 atoms, 245 k-points, spin-polarised): from 10 s (1 step) to 22 s (4 steps) on 16 vCPUs (AMD EPYC), summing to 71 s."]}}